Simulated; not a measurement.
{"formula": "Ba2MnSi2O7", "space_group": "C2/c", "property": "surface energy and band edges", "of": {"face": "(1 1 0)", "termination": "O, with O at 0.17 Å and BaSi at 0.98 Å beneath it as cut"}, "method": {"name": "r²SCAN+U (U = 1.7 eV on Mn) on a slab, with HSE06 for the band edges that are marked so", "program": "dft", "known_error": "Magnets with a gap are untested, and on ten faces of other crystals ionisation energies were on average 0.8 eV too low in r²SCAN and 0.4 eV off in HSE06, and up to 1.7 and 1.1 too low. No slab in those tests had a U."}, "notes": ["The slab was started in the crystal's magnetic order, and no other was tried at the face.", "The band edges are the crystal's own, and leave out the face's states in the gap.", "The moments are sizes, for each element's outermost atoms, however deep those lie. Each is within a sphere whose radius is about 0.4 of its atom's shortest bond, so a change in that bond at the face changes the value by that alone.", "The cut breaks 10.4 Ba–O (2.72 to 2.91 Å) and 3.5 Mn–O (2.05 Å) bonds per nm², for the two new faces together.", "With a U, the d or f electrons at a face may have several states, and no other was sought.", "The slab is bare and stoichiometric. A learned potential (PET-OMat) chose its cut and starting positions, from which r²SCAN+U relaxed it, with its middle held. A reconstruction may have been missed.", "The remaining notes are on the crystal's structure and ground state.", "In our tests on oxides of divalent Mn or Ni, the gap in r²SCAN with a U was mostly too narrow, by up to 1.8 eV.", "r²SCAN+U can choose the wrong magnetic order, or give one to a crystal that really has none."], "caution": "The crystal's structure or ground state is in some doubt; see the notes after the results.", "values": {"surface_energy_J_per_m2": 0.7, "ionisation_energy_eV": 5.18, "electron_affinity_eV": 1.46, "ionisation_energy_hse06_eV": 5.81, "electron_affinity_hse06_eV": 1.19, "gap_at_face_eV": 3.1, "filled_surface_states_above_valence_top_eV": 0.33, "empty_surface_states_below_conduction_bottom_eV": 0.29, "tensile_surface_stress_averaged_over_directions_N_per_m": 0.7, "outer_atoms_move_out_from_slab_middle_A": {"O": -0.37}, "moment_within_spheres_of_topmost_atoms_μB": {"Mn": 4.04}, "their_moment_within_spheres_in_the_crystal_μB": {"Mn": 4.05}}, "structure": {"cell": {"a": 8.539, "b": 10.72, "c": 8.626, "beta": 111.48}, "sites": [["Ba", "8f", 0.2255, 0.0419, 0.4739], ["Mn", "4e", 0, 0.7387, 0.25], ["Si", "8f", 0.113, 0.2848, 0.1398], ["O", "4e", 0, 0.3339, 0.25], ["O", "8f", 0.0269, 0.3558, 0.962], ["O", "8f", 0.1113, 0.1348, 0.1329], ["O", "8f", 0.2026, 0.153, 0.7633]], "relaxed_in": "r²SCAN+U (U = 1.7 eV on Mn)", "starting_structure": "a calculated one from the Open Quantum Materials Database", "slab": {"atoms": 72, "thickness_A": 19.2, "surface_cell": {"a": 6.85, "b": 8.63, "gamma": 103.2}}}, "ground_state": {"method": "r²SCAN+U", "program": "dft", "energy_above_hull_meV_per_atom": 7, "magnetic_order": "antiferromagnetic"}, "notes_on_the_results": {"notes": ["The remaining notes are on the crystal's structure and ground state.", "The crystal lies 7 meV per atom above another structure of this formula, one from OQMD in space group P-42_1m."]}, "run_times": {"this_property": ["The learned potential PET-OMat, first guess at the structure, which DFT may not use (24 atoms): 8 s on 4 vCPUs (AMD EPYC).", "The learned potential PET-OMat, screening and relaxations of candidate slabs, 4 runs: from 2.4 min (at most 96 atoms, 1 face) to 10 min (at most 96 atoms, 12 faces) on 16 vCPUs (AMD EPYC), summing to 21 min.", "r²SCAN+U relaxation in a fixed cell, 7 runs (spin-polarised, cell with vacuum): from 43 s (48 atoms, 4 k-points, 5 steps) to 5.9 min (72 atoms, 9 k-points, 16 steps) on 16 vCPUs (Intel Xeon), summing to 17 min.", "r²SCAN+U single point, 13 runs (spin-polarised): from 25 s (48 atoms, 4 k-points, cell with vacuum) to 3.3 min (96 atoms, 6 k-points, cell with vacuum) on 16 vCPUs, summing to 15 min.", "r²SCAN+U single point (24 atoms, 3×3×3 k-mesh, spin-polarised): 42 s on 4 vCPUs (Intel Xeon).", "r²SCAN+U single point with band energies, 4 runs (spin-polarised): from 27 s (24 atoms, 3×3×3 k-mesh, bands at 1 k-point) to 3.9 min (72 atoms, 9 k-points, bands at 20 k-points, cell with vacuum) on 16 vCPUs, summing to 9.4 min.", "r²SCAN+U single point with band energies (24 atoms, 18 k-points, bands at 1 k-point, spin-polarised): 49 s on 4 vCPUs (Intel Xeon).", "HSE06 single point with band energies (24 atoms, 18 k-points, bands at 1 k-point, spin-polarised): 56 s on 16 vCPUs (Intel Xeon).", "HSE06 single point, 2 runs (48 atoms, 4 k-points, spin-polarised, cell with vacuum): 2.4 to 3.8 min each on 16 vCPUs (Intel Xeon).", "Together these used 19 vCPU-hours.", "These runs were for 4 cuts of its faces together."]}}